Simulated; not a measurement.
{"formula": "Cr3RhB3", "space_group": "Cmcm", "property": "orbital make-up of the electronic states", "method": {"name": "r²SCAN, with Löwdin's projections of the states", "program": "our DFT code", "known_error": "In our tests on 61 crystals, our DFT code and VASP agreed within 0.05 eV on a centre and 1 point on a share nine times in ten, but another choice of orbitals often changes a share by 10 to 60% of itself, and typically moves a centre by 0.1 eV, or by 0.3 for an early metal's d and 0.7 for a metal's p."}, "notes": ["Our DFT code projects the states on free atoms' orbitals, made orthogonal by Löwdin's method, and our own script averages over energy, so counts and shares are approximate.", "A shell's centre is the mean energy of the middle 80% of its filled states, over all its element's atoms, and its marks are the means around their 10% and 90% points. Its count includes its share of the bonds, so a formally empty shell has one too.", "Energies are from the Fermi level, and states are counted down to −12 eV, or −17 for Cr 3d and B 2p. A shell may have gaps between its marks, so its centre is a mean and needn't be a level. Weight in a distant band can pull a mark far out, and the centre too.", "Densities of states are of both spins, and are converged to about 5%, except beside narrow peaks and in dips. Those at the Fermi level are averaged over about 0.1 eV, so beside a steep edge they take in its tail.", "The rest of the states lies in shells that aren't named, such as most elements' outer s, or in no orbital, as between the atoms. Most metals' empty p shells aren't projected on, so their neighbours' counts and shares take in part of that weight.", "The remaining notes are on the crystal's structure and ground state.", "r²SCAN puts the magnetic metals Cr, Fe and Co too low in energy beside many of their compounds, so one that has been made can seem unstable, most of all where that element is among its competing phases.", "r²SCAN can give a metal moments that are too large, or that the real one lacks, and can choose the wrong order."], "structure": {"cell": {"a": 2.982, "b": 8.331, "c": 11.006}, "sites": [["Cr", "4c", 0, -0.0003, 0.25], ["Cr", "8f", 0, 0.2858, 0.1165], ["Rh", "4a", 0, 0, 0], ["B", "4c", 0, 0.7096, 0.25], ["B", "8f", 0, 0.4088, 0.619]], "relaxed_in": "r²SCAN", "starting_structure": "a guess, made by putting other elements into a known structure and scaling its cell"}, "values": {"filled_shells": {"Cr 3d": {"electrons_per_atom": 5.0, "centre_eV": -2.41, "lower_mark_eV": -5.8, "upper_mark_eV": -0.5}, "Rh 4d": {"electrons_per_atom": 8.1, "centre_eV": -3.78, "lower_mark_eV": -6.4, "upper_mark_eV": -0.9}, "B 2p": {"electrons_per_atom": 2.6, "centre_eV": -4.85, "lower_mark_eV": -8.6, "upper_mark_eV": -1.9}}, "states_at_the_fermi_level_per_eV_per_atom": 0.32, "mean_states_per_eV_per_atom_in_ranges_from_the_fermi_level": {"−1.5 to 0 eV": 0.67, "−0.3 to 0 eV": 0.44, "0 to 0.3 eV": 0.36, "0 to 1.5 eV": 0.63}, "shares_at_the_fermi_level_percent": {"Cr 3d": 62, "Rh 4d": 20, "B 2p": 14, "the rest": 5}, "states_at_the_fermi_level_per_eV_per_atom_of_its_element": {"Cr 3d": 0.46, "Rh 4d": 0.44, "B 2p": 0.1}}, "ground_state": {"method": "r²SCAN", "program": "our DFT code", "energy_above_hull_meV_per_atom": 110, "magnetic_order": "antiferromagnetic"}, "notes_on_the_results": {"notes": ["Within 1.5 eV of the Fermi level the density of states, per eV and atom and averaged over about 0.1 eV, is highest (0.98) at −0.40 eV. Within 1.5 eV of the Fermi level it is lowest (0.29) at +0.10 eV."]}, "run_times": {"this_property": ["Our DFT code, r²SCAN single point with density of states (14 atoms, 676 k-points, 3,174-point k-mesh for the density of states, spin-polarised): 3.4 min on 16 vCPUs (AMD EPYC)."]}}